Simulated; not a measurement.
{"series": "Exchange of hydroxide, oxide or water for H₄SiO₄, to give Ti(IV) with n × silicate, at a net charge of −2", "what_changes": "the number of ligands, n", "about": "These values are gathered from the members' own records, and the series may have further members that aren't given here. A pair of members is compared in the methods that have both. The methods disagree on it if two put it in opposite orders, each by more than any stated margin, and it's otherwise too close to tell if one is within that margin. Signs are counted likewise. A percentage is null where the mean size is within the margin. Agreement between methods doesn't show that they're right.", "quantities": [{"quantity": "log₁₀ K of exchange, with 12 outer waters", "methods_and_checks": ["Single points in def2-TZVPD and SMD water, with any CCSD(T) in a local approximation (DLPNO) and near its basis limit, on B3LYP-D4's structures and vibrations of the lowest forms that a learned potential proposed, at 25 °C. Any CCSD(T) has ωB97M-V's outer waters. All methods share their arrangements, which scatter by about 6 kJ/mol a solute, so small differences between members may be chance. We found too few measured constants of this sort to check it. As a rough guide, this is the check of our binding constants. Against 553 binding constants that were measured, or follow from measured constants, ωB97M-V's values with 12 outer waters were 2.5 powers of ten off on average (50% of their mean size), with a mean error of +1.8.", "The local approximation can err more for a metal's oxo ions than for other species. On seven such reactions it was within 0.04 eV of canonical CCSD(T) for four, and off by 1.0, 2.2 and 2.3 powers of ten for the rest, the last being for HMnO₄'s pKa with no outer waters, which it puts at −2.0 against the canonical −4.3 (about 50% off)."], "members": [{"member": "n = 1", "note": "[TiO(OH)₄]²⁻ + H₄SiO₄ ⇌ [Ti(H₃SiO₄)(OH)₅]²⁻.", "ωB97M-V": 3.8, "PBE0-D3(BJ)": 3.2, "r²SCAN-D4": 3.7}, {"member": "n = 2", "note": "[Ti(H₃SiO₄)(OH)₅]²⁻ + H₄SiO₄ ⇌ [TiO(H₃SiO₄)₂(OH)₂]²⁻ + 2 H₂O.", "ωB97M-V": 1.1, "PBE0-D3(BJ)": 1.8, "r²SCAN-D4": -1.1}]}, {"quantity": "log₁₀ K of exchange, with no outer waters", "methods_and_checks": ["Single points in def2-TZVPD and SMD water, with any CCSD(T) in a local approximation (DLPNO) and near its basis limit, on B3LYP-D4's structures and vibrations of the lowest forms that a learned potential proposed, at 25 °C. Each species' form was chosen by ωB97M-V, allowing for outer waters, and so needn't be its lowest without them, or in another method. We found too few measured constants of this sort to check it. As a rough guide, this is the check of our binding constants. Against 553 binding constants that were measured, or follow from measured constants, ωB97M-V's values with no outer waters were 9.3 powers of ten off on average (185% of their mean size), with a mean error of +9.3.", "The local approximation can err more for a metal's oxo ions than for other species. On seven such reactions it was within 0.04 eV of canonical CCSD(T) for four, and off by 1.0, 2.2 and 2.3 powers of ten for the rest, the last being for HMnO₄'s pKa with no outer waters, which it puts at −2.0 against the canonical −4.3 (about 50% off)."], "members": [{"member": "n = 1", "note": "[TiO(OH)₄]²⁻ + H₄SiO₄ ⇌ [Ti(H₃SiO₄)(OH)₅]²⁻.", "ωB97M-V": 3.5, "PBE0-D3(BJ)": 3.6, "r²SCAN-D4": 5.2, "LC-ωPBE-D3(BJ)": 2.4}, {"member": "n = 2", "note": "[Ti(H₃SiO₄)(OH)₅]²⁻ + H₄SiO₄ ⇌ [TiO(H₃SiO₄)₂(OH)₂]²⁻ + 2 H₂O.", "ωB97M-V": 8.6, "PBE0-D3(BJ)": 9.5, "r²SCAN-D4": 7.8, "LC-ωPBE-D3(BJ)": 10.6}]}, {"quantity": "the product's shortest bond from the centre to that ligand, in Å", "methods_and_checks": ["B3LYP-D4 in C-PCM water, with no outer waters. Each species' form was chosen by ωB97M-V, allowing for outer waters, and so needn't be its lowest without them, or in another method."], "members": [{"member": "n = 1", "note": "In [Ti(H₃SiO₄)(OH)₅]²⁻.", "B3LYP-D4": 1.979}, {"member": "n = 2", "note": "In [TiO(H₃SiO₄)₂(OH)₂]²⁻.", "B3LYP-D4": 2.01}]}]}